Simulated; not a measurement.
{"formula": "Ag2HgSnS4", "space_group": "Pmn2_1", "property": "dielectric response", "method": {"name": "r²SCAN perturbation theory for the field, and r²SCAN+rVV10 finite displacements for the vibrations, at 0 K", "program": "dft", "known_error": "In our tests against measurements, in r²SCAN, electronic permittivities over 5, in transition metals' compounds, were typically 16% too high (12 crystals), and static ones under 20 in those compounds were 13% off (10, mostly measured at room temperature)."}, "notes": ["In our tests on crystals that have gaps under 1.5 eV and no Pb or Bi, the electronic permittivity was up to 40% off.", "The indices and the reflectance, at normal incidence, hold well below the gap and above the vibrations, and the polarisability is by Clausius and Mossotti's relation. A single permittivity is a mean over directions, and the single index and the reflectance follow from the mean electronic permittivity. The principal indices are listed lowest first, and the birefringence is their spread.", "Tensors have x along a and y in the plane of a and b, and a Born tensor is that of the atom at its site's listed position, with a row for each direction of the field. An element's sites are numbered in the structure's order.", "The listed frequencies are harmonic, at Γ and transverse, with each degenerate set given once. Stability away from Γ wasn't calculated.", "The static permittivity is for a cell that keeps its shape, so it leaves out any part from a piezoelectric strain.", "The values leave out spin–orbit coupling.", "The remaining notes are on the crystal's structure and ground state.", "r²SCAN+rVV10 puts Cu's and Ag's filled d levels too high, so such a compound's gap is typically 0.6 to 1.1 eV too narrow, and can close."], "caution": "Some of these results are doubtful; see the notes after them.", "structure": {"cell": {"a": 8.003, "b": 7.174, "c": 6.772}, "sites": [["Ag", "4b", 0.2545, 0.1692, 0], ["Hg", "2a", 0, 0.647, 0.0154], ["Sn", "2a", 0, 0.3323, 0.5142], ["S", "2a", 0, 0.3208, 0.158], ["S", "2a", 0, 0.6474, 0.6361], ["S", "4b", 0.243, 0.1636, 0.6296]], "relaxed_in": "r²SCAN+rVV10", "starting_structure": "a calculated one from the Materials Project"}, "values": {"static_permittivity": 13.9, "electronic_permittivity": 8.0, "ionic_permittivity": 5.88, "refractive_index": 2.83, "principal_refractive_indices": [2.794, 2.822, 2.869], "birefringence": 0.076, "reflectance_below_the_gap": 0.228, "electronic_polarisability_Å3_per_formula_unit": 32.5, "static_permittivity_tensor": [[17.4, 0, 0], [0, 10.9, 0], [0, 0, 13.3]], "electronic_permittivity_tensor": [[7.96, 0, 0], [0, 7.8, 0], [0, 0, 8.23]], "born_charges_e": [{"site": "Ag", "mean": 1.13, "tensor": [[0.99, 0.06, -0.06], [-0.05, 1.23, 0], [0.08, -0.09, 1.17]]}, {"site": "Hg", "mean": 2.64, "tensor": [[2.9, 0, 0], [0, 2.24, 0.14], [0, -0.24, 2.77]]}, {"site": "Sn", "mean": 3.1, "tensor": [[3.36, 0, 0], [0, 2.61, -0.26], [0, 0.45, 3.32]]}, {"site": "S1", "mean": -1.96, "tensor": [[-1.15, 0, 0], [0, -1.84, 0.57], [0, 0.44, -2.9]]}, {"site": "S2", "mean": -1.96, "tensor": [[-1.16, 0, 0], [0, -2.27, -0.62], [0, -0.72, -2.46]]}, {"site": "S3", "mean": -2.04, "tensor": [[-2.97, 0.21, -0.18], [0.1, -1.59, 0.29], [-0.15, 0.18, -1.54]]}], "infrared_active_frequencies_cm-1": [18, 25, 31, 34, 40, 47, 52, 56, 59, 61, 86, 101, 104, 110, 120, 122, 192, 208, 225, 228, 228, 229, 232, 249, 253, 254, 256, 265, 325, 328, 329, 338, 340, 341, 349], "permittivity_that_each_adds": [1.63, 0.13, 0.04, 0.19, 0.01, 0.05, 0.21, 0.01, 0.0, 0.06, 0.0, 0.28, 0.39, 0.12, 0.02, 0.0, 0.55, 0.58, 0.15, 0.26, 0.19, 0.05, 0.22, 0.03, 0.03, 0.01, 0.01, 0.01, 0.28, 0.0, 0.02, 0.0, 0.0, 0.22, 0.13], "other_optical_frequencies_cm-1": [21, 23, 40, 56, 102, 188, 211, 232, 251, 329], "highest_polar_longitudinal_frequency_cm-1": 360}, "ground_state": {"method": "r²SCAN+rVV10", "program": "dft", "energy_above_hull_meV_per_atom": 17, "magnetic_order": "none"}, "notes_on_the_results": {"notes": ["The least direct gap is only 0.35 eV in r²SCAN+rVV10, whose gaps are usually too narrow, so the electronic permittivity and the figures that grow with it may be too large. In our tests r²SCAN's ε∞ was 7% above measurement in GaAs, but 29% in Cu₂O, whose band edge has d states.", "Of the 5.88 that the ions add to the mean permittivity, 1.63 comes from the vibration at 18 cm⁻¹ (kinetic energy 45% Ag and 44% Hg), 0.58 from that at 208 cm⁻¹ (84% S) and 0.55 from that at 192 cm⁻¹ (78% S and 14% Ag). The polar vibrations' mean frequency, weighted by what each adds and taken over inverse squares, is 32 cm⁻¹.", "The lowest optical vibration's kinetic energy is 45% Ag and 44% Hg, and the highest one's 80% S and 20% Sn.", "The lowest frequency is too near zero to tell whether the crystal would distort, since for such a vibration a real one under 20 cm⁻¹ can't be told from an imaginary one."]}, "run_times": {"this_property": ["r²SCAN+rVV10 finite-difference Γ-point phonons with their ground state, 2 runs (16 atoms): 16 s (96 k-points) and 44 s (420 k-points) on one H100 GPU.", "r²SCAN DFPT permittivity and Born charges with their ground state (16 atoms, 96 k-points, further k-points of its own for the field's response): 13 min on 4 vCPUs (Intel Xeon Platinum 8124M).", "Together these used 52 vCPU-minutes and 60 s of an H100."]}}